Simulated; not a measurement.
{"formula": "HgBeS2", "space_group": "I-42d", "property": "electronic permittivity and Born charges", "method": {"name": "HSE06 perturbation theory, with the ions held, on the structure from r²SCAN", "program": "dft", "known_error": "In our tests of HSE06 on 19 crystals without moments, the electronic permittivity was typically 2% from the measured one, and at worst 35% too low."}, "notes": ["Those differ slightly, which adds to the error of any difference between the runs, and can by itself fail a check.", "The indices and the reflectance, at normal incidence, hold well below the gap and above the vibrations, and the polarisability is by Clausius and Mossotti's relation. A single permittivity is a mean over directions, and the single index and the reflectance follow from the mean electronic permittivity. The principal indices are listed lowest first, and the birefringence is their spread.", "Tensors have x along a and y in the plane of a and b, and a Born tensor is that of the atom at its site's listed position, with a row for each direction of the field.", "The structure's stability wasn't tested in HSE06.", "The values leave out spin–orbit coupling.", "The remaining notes are on the crystal's structure and ground state.", "The gap in r²SCAN is typically 20 to 30% too narrow, by our tests."], "values": {"electronic_permittivity": 6.28, "refractive_index": 2.51, "principal_refractive_indices": [2.421, 2.548, 2.548], "birefringence": 0.127, "reflectance_below_the_gap": 0.185, "electronic_polarisability_Å3_per_formula_unit": 11.7, "electronic_permittivity_tensor": [[6.49, 0, 0], [0, 6.49, 0], [0, 0, 5.86]], "born_charges_e": [{"site": "Hg", "mean": 2.53, "tensor": [[2.6, -0.29, 0], [0.29, 2.6, 0], [0, 0, 2.39]]}, {"site": "Be", "mean": 1.81, "tensor": [[1.8, 0.36, 0], [-0.36, 1.8, 0], [0, 0, 1.82]]}, {"site": "S", "mean": -2.17, "tensor": [[-2.16, 0, 0], [0, -2.23, 0.26], [0, 0.15, -2.11]]}]}, "structure": {"cell": {"a": 5.481, "c": 10.228}, "sites": [["Hg", "4a", 0, 0, 0], ["Be", "4b", 0, 0, 0.5], ["S", "8d", 0.3182, 0.25, 0.125]], "relaxed_in": "r²SCAN", "starting_structure": "a calculated one from the Alexandria database"}, "ground_state": {"method": "r²SCAN", "program": "dft", "energy_above_hull_meV_per_atom": 45, "magnetic_order": "none"}, "run_times": {"this_property": ["HSE06 single point (8 atoms, 32 k-points): 11 s on 16 vCPUs (AMD EPYC).", "HSE06 DFPT permittivity and Born charges with their ground state (8 atoms, 32 k-points): 4.6 min on 16 vCPUs (AMD EPYC).", "HSE06 DFPT permittivity and Born charges with their ground state (8 atoms, 5×5×5 k-mesh, 6×6×6 k-mesh for the field's response in a reduced basis, 10×10×10 k-mesh for the sum of the electric susceptibility, 3×3×3 k-mesh for the exact exchange in that response): 7.1 min on 32 vCPUs (AMD EPYC).", "r²SCAN DFPT permittivity and Born charges with their ground state (8 atoms, 32 k-points): 41 s on 4 vCPUs (AMD EPYC).", "r²SCAN DFPT permittivity and Born charges with their ground state (8 atoms, 5×5×5 k-mesh, further k-points of its own for the field's response): 12 s on 16 vCPUs (AMD EPYC).", "Together these used 5.1 vCPU-hours."]}}